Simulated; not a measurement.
{"formula": "SrLaGa3O7", "space_group": "Cmm2", "property": "elastic stiffness", "method": {"name": "r²SCAN, from the stresses under strains of about 1% with the atoms relaxed, at 0 K", "program": "dft", "known_error": "In our tests of r²SCAN on semiconductors and insulators without moments, the bulk modulus was typically 6% from the measured one (167 crystals), and the shear modulus 4%, mostly too high (57)."}, "notes": ["The constants are the independent ones, in Voigt's notation, with x along a and y in the plane of a and b.", "The first three moduli are a polycrystal's, as Hill's means of Reuss's and Voigt's bounds, and they give the sound speeds and the Debye temperature. The hydrostatic bulk modulus is a single crystal's, in the limit of zero pressure. The minimum conductivity is Cahill's estimate of what vibrations alone would carry in the same solid fully disordered, at high temperature, and isn't the crystal's.", "An elastically stable crystal can still have unstable vibrations.", "The remaining notes are on the crystal's structure and ground state.", "The gap in r²SCAN is typically 20 to 30% too narrow, by our tests."], "values": {"bulk_modulus_GPa": 108, "shear_modulus_GPa": 46.9, "young_modulus_GPa": 123, "poisson_ratio": 0.31, "elastically_stable": true, "elastic_constants_GPa": {"C11": 208, "C12": 70.3, "C13": 73.4, "C22": 178, "C23": 62.0, "C33": 176, "C44": 35.5, "C55": 40.1, "C66": 45.3}, "density_g_per_cm3": 5.26, "hydrostatic_bulk_modulus_GPa": 107, "bulk_modulus_bounds_GPa": [107, 108], "shear_modulus_bounds_GPa": [45.9, 47.9], "universal_anisotropy_index": 0.24, "bulk_over_shear_modulus": 2.3, "young_moduli_along_x_y_z_GPa": [164, 145, 141], "linear_compressibilities_along_x_y_z_per_TPa": [2.43, 3.46, 3.45], "longitudinal_sound_speed_km_per_s": 5.69, "transverse_sound_speed_km_per_s": 2.99, "mean_sound_speed_km_per_s": 3.34, "debye_temperature_K": 409, "minimum_lattice_thermal_conductivity_W_per_m_K": 1.1}, "measured": ["Measured on SrLaGa3O7 (P-421m): density 5.25 g/cm³ (single crystal, 298 K, approximate, pink Er-doped crystal, specific gravity)."], "structure": {"cell": {"a": 11.395, "b": 11.372, "c": 5.336}, "sites": [["Sr", "4e", 0, 0.1616, 0], ["La", "4d", 0.3364, 0, 0.0173], ["Ga", "4c", 0.25, 0.25, 0.51], ["Ga", "4d", 0.144, 0, 0.4751], ["Ga", "4e", 0, 0.3565, 0.5426], ["O", "2a", 0, 0, 0.3273], ["O", "2b", 0, 0.5, 0.7067], ["O", "4d", 0.1485, 0, 0.8119], ["O", "4e", 0, 0.3683, 0.205], ["O", "8f", 0.1264, 0.2918, 0.7114], ["O", "8f", 0.2158, 0.1241, 0.305]], "relaxed_in": "r²SCAN", "starting_structure": "a calculated one from the Alexandria database"}, "ground_state": {"method": "r²SCAN", "program": "dft", "energy_above_hull_meV_per_atom": 0, "magnetic_order": "none"}, "run_times": {"this_property": ["r²SCAN relaxation in a fixed cell for the elastic constants, 7 runs (24 atoms, 54 k-points): from 12 s (2 steps) to 40 s (6 steps) on 16 vCPUs (AMD EPYC), summing to 3.5 min."]}}